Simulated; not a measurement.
{"formula": "CoMnWO6", "space_group": "P-31c", "property": "magnetic ground state among collinear orders", "method": {"name": "r²SCAN+U (U = 2.3 eV on Co, 1.7 eV on Mn and 3 eV on W)", "program": "dft", "known_error": "On oxides and halides with a U in our tests, it told rightly whether a magnet has a net moment or is an antiferromagnet in 158 of 184, missed measured ordered moments by 0.3 μB on average, and gave an order to 10 of 11 that really have none. Its competing phases and elements may have used any of our builds. Put on one zero, their energies agreed within 0.13 meV per atom in nine of ten, but about one magnetic run in fifty ended in another state."}, "notes": ["The moments are spins alone, and a site's is that within a sphere whose radius is about 0.4 of its atom's shortest bond.", "The values with spin–orbit coupling rest on a further run, with no atom moved and the spins started along c. All the others leave it out.", "In our tests on oxides, the gap in r²SCAN with a U missed measured ones by 0.5 eV on average, and was about as often too wide as too narrow."], "caution": "Some of these results are doubtful; see the notes after them.", "structure": {"cell": {"a": 4.955, "c": 8.915}, "sites": [["Co", "2b", 0, 0, 0], ["Mn", "2c", "1/3", "2/3", 0.25], ["W", "2d", "2/3", "1/3", 0.25], ["O", "12i", 0.0028, 0.3563, 0.1338]], "relaxed_in": "r²SCAN+U (U = 2.3 eV on Co, 1.7 eV on Mn and 3 eV on W)", "starting_structure": "a calculated one from the Alexandria database"}, "values": {"magnetic_order": "ferrimagnetic", "kind_of_order_is_decided_in_this_method": true, "net_moment_μB_per_formula_unit": 0.0, "site_moments_μB": {"Co": 2.65, "Mn": -2.56}, "with_spin_orbit": {"sizes_of_spin_moments_μB": {"Co": 2.64, "Mn": 2.56}}, "without_it_on_the_same_k_points": {"sizes_of_spin_moments_μB": {"Co": 2.65, "Mn": 2.56}}, "list_of_orders": [{"order": "the ground state's order (spins opposed in all of the Co–Mn pairs at 3.63 Å and none of the Mn–Mn pairs at 5.30 Å)", "energy_meV_per_magnetic_atom": -33}, {"order": "spins opposed in 2/3 of the Co–Mn pairs at 3.63 Å and 2/3 of the Mn–Mn pairs at 5.30 Å", "energy_meV_per_magnetic_atom": -22}, {"order": "spins opposed in half of the Co–Mn pairs at 3.63 Å and none of the Mn–Mn pairs at 5.30 Å", "energy_meV_per_magnetic_atom": -17.9}, {"order": "parallel spins", "energy_meV_per_magnetic_atom": 0}]}, "ground_state": {"method": "r²SCAN+U", "program": "dft", "energy_above_hull_meV_per_atom": 59}, "notes_on_the_results": {"notes": ["By their coarse meshes of k-points, the list's energies can be several meV off.", "Spins are opposed in all of the Co–Mn pairs at 3.63 Å and in none of the Co–Co pairs at 4.46 Å.", "This is the lowest state found from ten collinear starts. The list's distances and energies, per Co or Mn atom, are from rougher runs with fewer k-points, on the structure relaxed from parallel spins. With the two compared states relaxed and with the full k-points, this state lies 34 meV per Co or Mn atom below parallel spins. The list leaves out further states, from −17.6 up.", "The electrons with a U may settle in several states, and this is the lowest that a search found in this cell."]}}